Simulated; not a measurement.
{"formula": "Ba2VF8", "space_group": "C2/m", "property": "magnetic ground state among collinear orders", "method": {"name": "r²SCAN+U (U = 1 eV on V)", "program": "dft", "known_error": "On oxides and halides with a U in our tests, it told rightly whether a magnet has a net moment or is an antiferromagnet in 158 of 184, missed measured ordered moments by 0.3 μB on average, and gave an order to 10 of 11 that really have none. Its competing phases and elements may have used any of our builds. Put on one zero, their energies agreed within 0.13 meV per atom in nine of ten, but about one magnetic run in fifty ended in another state."}, "notes": ["The moments are spins alone, and a site's is that within a sphere whose radius is about 0.4 of its atom's shortest bond.", "In our tests on five chlorides and bromides, the gap in r²SCAN with a U was up to 1.5 eV too narrow. We have tested no fluoride, whose gap may be several eV too narrow.", "A U can give moments to a compound with one d electron that really has none, as it does the metal SrVO₃, and VO₂, whose ions really pair."], "caution": "Some of these results are doubtful; see the notes after them.", "structure": {"cell": {"a": 6.351, "b": 14.874, "c": 4.702, "beta": 130.08}, "sites": [["Ba", "4g", 0, 0.3384, 0], ["V", "2a", 0, 0, 0], ["F", "4h", 0, 0.2401, 0.5], ["F", "4i", 0.2278, 0, 0.8776], ["F", "8j", 0.2219, 0.0884, 0.3362]], "relaxed_in": "r²SCAN+U (U = 1 eV on V)", "starting_structure": "a calculated one from the Alexandria database"}, "values": {"magnetic_order": "ferromagnetic", "kind_of_order_is_decided_in_this_method": false, "net_moment_μB_per_formula_unit": 1.0, "magnetisation_T": 0.069, "site_moments_μB": {"V": 0.78}, "list_of_orders": [{"order": "spins opposed in all of the V–V pairs at 4.70 Å, all at 4.90 Å and none at 8.09 Å", "energy_meV_per_magnetic_atom": -0.3}, {"order": "spins opposed in all of the V–V pairs at 4.70 Å, all at 4.90 Å and all at 8.09 Å", "energy_meV_per_magnetic_atom": -0.3}, {"order": "spins opposed in none of the V–V pairs at 4.70 Å, all at 4.90 Å and half at 8.09 Å", "energy_meV_per_magnetic_atom": -0.1}, {"order": "spins opposed in all of the V–V pairs at 4.70 Å, none at 4.90 Å and half at 8.09 Å", "energy_meV_per_magnetic_atom": -0.1}, {"order": "parallel spins", "energy_meV_per_magnetic_atom": 0}]}, "ground_state": {"method": "r²SCAN+U", "program": "dft", "energy_above_hull_meV_per_atom": 24}, "notes_on_the_results": {"notes": ["By their coarse meshes of k-points, the list's energies can be several meV off.", "The lowest orders that were compared lie within 1 meV per magnetic atom of each other, so in this method the crystal would order only below about 10 K, if at all, unless other pairs of spins couple more strongly.", "The magnetic order is undecided, since the lowest states are too close to rank with confidence. One of them has opposed spins and no net moment, and the values are for another.", "No state is clearly lower than this one, of those found from seven collinear starts. The list's distances and energies, per V, are from rougher runs with fewer k-points, on the structure relaxed from parallel spins. With the full k-points, and relaxed only where that promised a gain, the best other state lies 0.3 meV per V lower. That is so slight that parallel spins are shown by convention. The gap depends on the order: in r²SCAN+U and on the same k-points, another state, with opposed spins and no net moment, has a gap that is 0.16 eV wider. The list leaves out further states, from 0.0 up.", "The electrons with a U may settle in several states, and this is the lowest that a search found in this cell."]}}